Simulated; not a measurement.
{"formula": "Rb2CaEuSb2", "space_group": "P-4m2", "property": "lattice thermal conductivity", "of": {"temperature_K": 600}, "method": {"name": "the phonons' Boltzmann equation with three-phonon, four-phonon and isotope scattering but none by spins, and wave-like tunnelling between branches, on forces from r²SCAN+rVV10", "program": "The DFT code, phono3py 4.13 and FourPhonon 1.3, with our own scripts for the force constants", "known_error": "In our tests near 300 K, some in PBEsol, crystals that were too anharmonic for this method or had imaginary modes came out at 0.3 to 4 times the measured value."}, "notes": ["The crystal is taken as perfectly ordered, and any mixing of its elements on one kind of site, as in a solid solution, would usually lower the conductivity, and greatly if their masses differ widely.", "The forces are those of the antiferromagnetic state that was calculated, at 0 K. Heat that the spins carry is left out, and so is their scattering of phonons. That scattering would lower the lattice's part, above all where the spins are disordered. In our test at 300 K, MnF₂, MnO and MnTe, and NiO and Fe₂O₃ with a U, came out at 0.7 to 1.4 times their measured conductivities, but Cr₂O₃ at 3.4 times.", "Wavevectors q are in the reciprocal axes of the conventional cell.", "The values leave out spin–orbit coupling.", "The remaining notes are on the crystal's structure and ground state.", "r²SCAN can make the volume of a compound of divalent Eu 5% too small.", "r²SCAN puts europium's filled 4f states too high, so the real gap may be much wider than r²SCAN's.", "The ground state's two gaps alone don't show whether spin–orbit coupling has inverted the bands.", "With spin–orbit coupling a gap in r²SCAN+rVV10 is usually too narrow, unless the bands are inverted, so it needn't be nearer the real one than the gap without.", "r²SCAN+rVV10 can choose the wrong magnetic order, or give one to a crystal that really has none."], "caution": "Some of these results are doubtful; see the notes after them.", "values": {"conductivity_W_per_m_K": null}, "structure": {"cell": {"a": 5.425, "c": 8.496}, "sites": [["Rb", "2g", 0, 0.5, 0.3666], ["Ca", "1a", 0, 0, 0], ["Eu", "1b", 0.5, 0.5, 0], ["Sb", "2g", 0, 0.5, 0.7996]], "relaxed_in": "r²SCAN+rVV10", "starting_structure": "a calculated one from the Open Quantum Materials Database"}, "ground_state": {"method": "r²SCAN+rVV10", "program": "dft", "energy_above_hull_meV_per_atom": 13, "magnetic_order": "antiferromagnetic"}, "notes_on_the_results": {"notes": ["The conductivity isn't settled, since in displacements as large as thermal motion's at 600 K the cubic forces are 31.0% of the harmonic ones, and we trust force constants of the lattice at rest only up to 30%. The fitted force constants give no imaginary phonon.", "Its phonons' widths are on average 8.1% of their frequencies, where we trust this perturbation theory only up to 8%. Without four-phonon scattering, whose calculated rates are unsure once they are so high, the mean width would be 4.9%. The solution itself came to 0.49 W/(m K), as a mean over directions. That and the figures below may be far off, and count as no values. In our tests, crystals that were too anharmonic mostly came out at 0.4 to 0.9 times their measured conductivities, but CuI at 4 times. The force constants were fitted to the forces in 76 randomly displaced supercells, with Born charges found by perturbation theory with PBEsol+U, on the crystal as relaxed in that, with a U of 8.8 eV on Eu.", "By direction, the solution came to 0.54 W/(m K) in the plane of a and b, and 0.38 along c.", "The heat capacity is 0.99 MJ/(m³ K). In displacements as large as classical thermal motion's, the cubic forces are 31% of the harmonic ones. The strongest bonds set that figure, which says little of a loosely held atom. Over all the modes, most of which carry little heat, the phonons' widths are on average 8.1% of their frequencies, and would be 4.9% without four-phonon scattering. Four-phonon collisions make 28% of the scattering of those that carry the heat.", "Half of the heat is carried by phonons below 24 cm⁻¹, and nine tenths below 78, in a spectrum that reaches 187 and whose widest gap runs from 135 to 146. Half is carried by free paths of over 11 nm, in modes that hold 1.0% of the heat capacity. Half is carried by phonons that are faster than 1.5 km/s, and half by those that live longer than 6.5 ps. These medians follow whichever modes still carry the heat, so more scattering can raise them.", "By frequency, in steps of 20 cm⁻¹ from zero, the shares of the heat are 44, 31, 10, 6, 3 and 3%, with 4% above 120. By branch, counted from the lowest at each wavevector, the first 6 carry 24, 31, 21, 3, 2 and 1%, and the other 12 together 18%.", "These are the 8 modes with the largest shares of the heat on this mesh of 2,025 wavevectors, each with its number of equivalent wavevectors, its frequency, speed and lifetime, and their joint share: branch 3 at q = (1/15, 0, 0), ×4, 12 cm⁻¹, 2.9 km/s, 35 ps, 4.2%; branch 2 at q = (1/15, 0, 1/9), ×8, 9 cm⁻¹, 1.5 km/s, 65 ps, 3.8%; branch 2 at q = (1/15, 1/15, 0), ×4, 11 cm⁻¹, 1.9 km/s, 62 ps, 2.8%; branch 2 at q = (1/15, 1/15, 1/9), ×8, 12 cm⁻¹, 1.8 km/s, 36 ps, 2.7%; branch 3 at q = (1/15, 0, 1/9), ×8, 16 cm⁻¹, 2.7 km/s, 14 ps, 2.5%; branch 3 at q = (0, 0, 1/9), ×2, 12 cm⁻¹, 2.7 km/s, 38 ps, 2.2%; branch 2 at q = (2/15, 1/15, 1/9), ×16, 18 cm⁻¹, 1.8 km/s, 15 ps, 1.8%; branch 1 at q = (1/15, 0, 1/9), ×8, 9 cm⁻¹, 1.7 km/s, 21 ps, 1.5%. The modes nearest Γ also stand for the longer waves that the mesh misses, so their shares, and those of the lowest frequencies, depend on the mesh. The four-phonon rates are sampled at random, so the lifetime and share of a mode that is scattered mostly that way can be far off.", "It would be 41% higher without four-phonon scattering, the same with one isotope of each element, and the same by relaxation times. Tunnelling between modes gives 15% of it, or 0.07 W/(m K), which is left out of the shares of the heat above. Our own correction for the longest sound waves, which phono3py's mesh samples poorly, gives 9% of the conductivity. In grains of 100 nm, whose walls scatter every phonon, it is 0.41 W/(m K), or 84% as much. That includes 0.07 W/(m K) of tunnelling, which was calculated again with the walls' scattering added to the modes' widths. Of the heat in those grains, tunnelling aside, half is carried below 27 cm⁻¹ and nine tenths below 88, and the lowest three branches carry 70%. With tunnelling, the conductivity within such a grain is 0.45 W/(m K) along a, 0.45 along b and 0.32 along c. Tunnelling isn't calculated again for the mean values without four-phonon scattering and with one isotope of each element, but is held at 0.07 W/(m K).", "By the fitted force constants, the lowest optical mode at Γ is 44 cm⁻¹, moving the atoms mostly perpendicular to c, with 72% of its kinetic energy on Rb, 15% on Sb and 11% on Eu; and the lowest mode of the waves that double the cell, at Z, is 17 cm⁻¹, moving the atoms mostly perpendicular to c, with 50% of its kinetic energy on Sb, 32% on Eu and 10% on Rb. Under 40 cm⁻¹ the fit can be off by tens of cm⁻¹, and can hide a weak instability. A mode can be low because its atoms are heavy, so these shares needn't show which atom is held most loosely.", "At 600 K its phonons are strongly damped. Heat then also shifts their frequencies, which is left out, and can change the value by a third or more.", "A separate calculation of its harmonic spectrum, by frozen waves, found no imaginary mode at its own wavevectors."]}, "run_times": {"this_property": ["Drawing of randomly displaced supercells: 1 s on 4 vCPUs (AMD EPYC).", "r²SCAN+rVV10 single point, 80 runs (spin-polarised): from 16 s (36 atoms, 6 k-points) to 2.4 min (60 atoms, 6 k-points) on 16 vCPUs, summing to 77 min.", "PBEsol+U single point (12 atoms, 3×3×3 k-mesh, spin-polarised): 18 s on 4 vCPUs (Intel Xeon).", "PBEsol+U relaxation (12 atoms, 3×3×3 k-mesh, spin-polarised, 6 steps): 61 s on 4 vCPUs (Intel Xeon).", "PBEsol+U relaxation (12 atoms, 75 k-points, spin-polarised, 2 steps): 6 s on 16 vCPUs (AMD EPYC).", "PBEsol+U single point with band energies (12 atoms, 75 k-points, bands at 41 k-points, spin-polarised): 44 s on 16 vCPUs (Intel Xeon).", "PBEsol+U single point with band energies, 2 runs (12 atoms, 75 k-points, spin-polarised): 62 s (bands at 12 k-points) and 67 s (bands at 16 k-points) on 4 vCPUs (Intel Xeon).", "PBEsol+U DFPT permittivity and Born charges with their ground state (12 atoms, 75 k-points, further k-points of its own for the field's response, spin-polarised): 2.0 min on 16 vCPUs (Intel Xeon).", "phono3py and FourPhonon, phonon Boltzmann transport with three-phonon scattering and randomly sampled four-phonon processes, after a fit of force constants to given forces (6 atoms, 2,025 three-phonon q-points): 3.6 min on 16 vCPUs (AMD EPYC).", "Together these used 22 vCPU-hours."]}}